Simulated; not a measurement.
{"formula": "OF2", "space_group": "Pnma", "property": "spin–orbit splittings at the band edges", "method": {"name": "r²SCAN with spin–orbit coupling", "program": "dft", "known_error": "In our tests on 11 semiconductors with no atom heavier than tellurium, r²SCAN's split-off energies were typically 5% under the measured ones (in Carrier and Wei, arXiv:cond-mat/0403409), while its gaps are usually too narrow, and its spin splittings have had only one test against measurement (Sakano et al., arXiv:1205.3005)."}, "notes": ["The bands, and so the gap, were made self-consistent with spin–orbit coupling, with no atom moved.", "The crystal has an inversion, which with time reversal keeps every level twofold, so no band's spins are split.", "Coordinates of k are in the reciprocal axes of the conventional cell.", "The remaining notes are on the crystal's structure and ground state.", "In a crystal of molecules, the gap in r²SCAN+rVV10 was typically 35 to 45% narrower than by G₀W₀ in our tests."], "structure": {"cell": {"a": 9.57, "b": 3.085, "c": 5.317}, "sites": [["O", "4c", 0.1208, 0.25, 0.0799], ["F", "4c", 0.047, 0.25, 0.3081], ["F", "4c", 0.2612, 0.25, 0.1549]], "relaxed_in": "r²SCAN+rVV10", "starting_structure": "a calculated one from the Materials Project"}, "values": {"r²SCAN_gap_without_the_coupling_eV": 3.4, "r²SCAN_gap_with_the_coupling_eV": 3.4, "valence_top_at": "Γ", "conduction_bottom_at": "zone-boundary point k = (0, 0, 0.5)", "valence_spin_splitting_meV": 0, "valence_spin_splitting_coefficient_α_eV_Å": 0, "conduction_spin_splitting_meV": 0, "conduction_spin_splitting_coefficient_α_eV_Å": 0}, "ground_state": {"method": "r²SCAN+rVV10", "program": "dft", "energy_above_hull_meV_per_atom": 82, "magnetic_order": "none"}, "notes_on_the_results": {"notes": ["Without the coupling, neither edge is a threefold level that lies clear of the other bands, so no split-off energy is given."]}, "run_times": {"this_property": ["r²SCAN single point, 2 runs (12 atoms): 5 s (60 k-points) and 8 s (240 k-points) on 4 vCPUs (AMD EPYC).", "r²SCAN single point with band energies, 3 runs (12 atoms, 60 k-points): from 6 s (bands at 9 k-points) to 13 s (bands at 95 k-points) on 4 vCPUs (AMD EPYC), summing to 25 s.", "r²SCAN+SOC single point with band energies (12 atoms, 60 k-points, with a search for the band edges over many further k-points): 6 s on 16 vCPUs (AMD EPYC).", "Together these used 4.1 vCPU-minutes."]}}